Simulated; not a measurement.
{"formula": "Mg2CuAu", "space_group": "Fm-3m", "property": "Bader charges", "method": {"name": "r²SCAN, with Bader's analysis of the density", "program": "our DFT code", "known_error": "In our tests on over 100 crystals, our DFT code's and VASP's mean charges of an element differed by 0.01 e in the median, and by about 0.3 e at most, in perchlorates, where our DFT code's match a calculation with all the electrons."}, "notes": ["A Bader charge is not an oxidation state: in a salt it's usually smaller, and in an alloy it also counts how the atoms share the space.", "Our own script averages the atoms' charges, and gives any maximum of the density on a bond between two like atoms of a non-metal or metalloid to those atoms.", "Electrons between the atoms, as in an electride, count as an atom's unless the density has a maximum there.", "The values leave out spin–orbit coupling."], "values": {"mean_charges_e": {"Mg": 1.59, "Cu": -0.92, "Au": -2.26}, "mean_basin_volumes_Å3": {"Mg": 5.7, "Cu": 21.1, "Au": 32.7}}, "structure": {"cell": {"a": 6.393}, "sites": [["Mg", "8c", 0.25, 0.25, 0.25], ["Cu", "4a", 0, 0, 0], ["Au", "4b", 0.5, 0.5, 0.5]], "relaxed_in": "r²SCAN", "starting_structure": "a calculated one from the Alexandria database"}, "ground_state": {"method": "r²SCAN", "program": "our DFT code", "energy_above_hull_meV_per_atom": 40, "magnetic_order": "none"}, "run_times": {"this_property": ["Our DFT code, r²SCAN single point with Bader charges (4 atoms, 15×15×15 k-mesh): 10 s on 4 vCPUs (AMD EPYC)."]}}